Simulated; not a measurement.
{"formula": "Tb3Pt2Ga9", "space_group": "Immm", "property": "Bader charges", "method": {"name": "r²SCAN, with Bader's analysis of the density", "program": "our DFT code", "known_error": "In our tests on ten compounds of lanthanides with 4f in the core, our DFT code's charge on the lanthanide was 0.03 to 0.08 e higher than VASP's, and no other element's differed by more."}, "notes": ["Sites are numbered by element in the order of the structure's list, and are given only where an element's atoms differ by 0.05 e or more.", "A Bader charge is not an oxidation state: in a salt it's usually smaller, and in an alloy it also counts how the atoms share the space.", "Our own script averages the atoms' charges, and gives any maximum of the density on a bond between two like atoms of a non-metal or metalloid to those atoms.", "Electrons between the atoms, as in an electride, count as an atom's unless the density has a maximum there.", "The values leave out spin–orbit coupling.", "The remaining notes are on the crystal's structure and ground state.", "Tb is calculated as trivalent, with its 4f electrons held in the core, so their moment and levels are left out. Its PAW file is pslibrary's, regenerated with an added f projector that was set by agreement with VASP.", "The ground state's values with spin–orbit coupling are our DFT code's without it, plus the changes that VASP finds in r²SCAN, since our DFT code can't add it with our PAW files that hold 4f electrons in the core."], "structure": {"cell": {"a": 4.188, "b": 9.971, "c": 12.257}, "sites": [["Tb", "2a", 0, 0, 0], ["Tb", "4i", 0, 0, 0.3232], ["Pt", "4h", 0, 0.2279, 0.5], ["Ga", "2d", 0.5, 0, 0.5], ["Ga", "8l", 0, 0.2791, 0.1293], ["Ga", "8l", 0, 0.3747, 0.3314]], "relaxed_in": "r²SCAN", "starting_structure": "a calculated one from the Materials Project"}, "values": {"mean_charges_e": {"Tb": 1.53, "Pt": -1.43, "Ga": -0.19}, "charges_of_unlike_sites_e": {"Ga1": -0.27, "Ga2": -0.02, "Ga3": -0.34}, "mean_basin_volumes_Å3": {"Tb": 17.3, "Pt": 23.2, "Ga": 17.5}}, "ground_state": {"method": "r²SCAN", "program": "our DFT code", "energy_above_hull_meV_per_atom": 11, "magnetic_order_without_4f_moments": "none"}, "run_times": {"this_property": ["Our DFT code, r²SCAN single point with Bader charges (14 atoms, 375 k-points): 20 s on 16 vCPUs (AMD EPYC)."]}}